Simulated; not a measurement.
{"formula": "In6S7", "space_group": "P2_1/m", "property": "an insulator's quasiparticle gap, as photoemission measures it", "method": {"name": "G₀W₀, starting from the crystal as relaxed in r²SCAN", "program": "dft", "settings": {"start": "PBE"}, "as_run": ["G₀W₀ from PBE, by the DFT code, on the structure that r²SCAN relaxed in the DFT code, with the screening's full dependence on frequency and without spin–orbit coupling or phonons."], "by_quantity": ["band gap, least direct gap: G₀W₀ from PBE"], "in_general": "One step of many-body perturbation theory corrects a starting functional's band edges for screened exchange and correlation. Excitons, phonons and spin–orbit coupling, which usually lower absorption edges, are left out. Started from r²SCAN it averaged 0.1 eV above 24 simple solids' measured gaps, and started from HSE06 0.3, scattering by 0.2. From r²SCAN, shallow filled d levels left gaps too narrow, by 1.4 eV in CuCl and 0.5 in ZnO, probably partly because our basis is incomplete. The DFT code calculates the quasiparticle levels. Our own scripts extrapolate them in plane waves and k-points, interpolate the corrections onto the crystal's denser bands, and for heavy atoms may estimate spin–orbit coupling from its effect in r²SCAN.", "caveats": ["One step of GW depends on its start. From PBE it usually leaves gaps too narrow, most with shallow filled d levels, or where it more than doubles PBE's gap."]}, "notes": ["G₀W₀ from PBE, by the DFT code, on the structure that r²SCAN relaxed in the DFT code, with the screening's full dependence on frequency and without spin–orbit coupling or phonons."], "caution": "Some of these results are doubtful; see the notes after them.", "values": {"band_gap_by_G₀W₀_from_PBE_in_eV": 0.95, "least_direct_gap_by_G₀W₀_from_PBE_in_eV": 0.95, "excess_of_the_least_direct_gap_over_the_band_gap_by_G₀W₀_from_PBE_in_eV": 0}, "structure": {"cell": {"a": 9.168, "b": 3.906, "c": 17.39, "beta": 101.98}, "sites": [["In", "2e", 0.0239, 0.25, 0.1035], ["In", "2e", 0.0711, 0.25, 0.6238], ["In", "2e", 0.327, 0.25, 0.9689], ["In", "2e", 0.4719, 0.25, 0.7768], ["In", "2e", 0.6442, 0.25, 0.4531], ["In", "2e", 0.8172, 0.25, 0.6875], ["S", "2e", 0.1163, 0.25, 0.8485], ["S", "2e", 0.1671, 0.25, 0.4971], ["S", "2e", 0.2381, 0.25, 0.2286], ["S", "2e", 0.537, 0.25, 0.0894], ["S", "2e", 0.5583, 0.25, 0.5898], ["S", "2e", 0.7511, 0.25, 0.324], ["S", "2e", 0.8313, 0.25, 0.9675]], "relaxed_in": "r²SCAN", "starting_structure": "a measured one from the Crystallography Open Database"}, "notes_on_the_results": {"notes": ["Band gap by G₀W₀: 0.95 eV, direct, at the zone-boundary point k = (0, 0, 0.5). Here k is in the reciprocal axes of the conventional cell.", "In PBE, G₀W₀'s two edge states lie 0.35 eV apart. With bare exact exchange in place of PBE's exchange and correlation they would lie 4.7 eV apart, so screening takes back 3.8 eV. The quasiparticles' weights Z are 0.76 at the top and 0.77 at the bottom.", "Convergence: 10 k-points, with the screening and the empty bands cut off at 100 eV, give an unconverged 0.91 eV. Extrapolating the mesh, from 6 and 10 points, changes that by −0.01 eV. Extrapolating the basis, by runs with harder PAW files and cutoffs of up to 260 eV on a coarser mesh, and by a remainder that is fitted to higher cutoffs in small cells, changes it by +0.05 eV. An edge lies between the mesh's points, where the correction is interpolated. The numerical error is about ±0.06 eV, mostly from the basis.", "Spin–orbit coupling changes r²SCAN's gap by under 0.02 eV."], "on_the_method": {"caveats": ["An edge lies between the mesh's points, where the correction is interpolated. The numerical error is about ±0.06 eV, mostly from the basis."], "uncertainty_of_the_calculation": {"band gap": "0.06 eV"}}}, "run_times": {"this_calculation": ["G₀W₀@PBE quasiparticle energies with their ground state, 4 runs (26 atoms): from 3.5 min (6 k-points, 1,503 bands, 100 eV screening cutoff) to 16 min (10 k-points, 1,503 bands, 100 eV screening cutoff) on 16 vCPUs, summing to 32 min.", "G₀W₀@PBE quasiparticle energies with their ground state (26 atoms, 2 k-points, 1,503 bands, 100 eV screening cutoff): 3.5 min on 4 vCPUs (AMD EPYC).", "G₀W₀@PBE quasiparticle energies with their ground state (26 atoms, 2 k-points, 5,967 bands, 260 eV screening cutoff): 23 min on 60 vCPUs (AMD EPYC).", "r²SCAN single point with band energies (26 atoms, 48 k-points, bands at 6 k-points): 7 s on 16 vCPUs (AMD EPYC).", "r²SCAN+SOC single point with band energies (26 atoms, 24 k-points, with a search for the band edges over many further k-points): 24 s on 16 vCPUs (AMD EPYC).", "Together these used 32 vCPU-hours."]}}